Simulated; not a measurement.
{"formula": "La3Ta2P2N4", "space_group": "I4/mmm", "property": "Bader charges", "method": {"name": "r²SCAN, with Bader's analysis of the density", "program": "our DFT code", "known_error": "In our tests on over 100 crystals, our DFT code's and VASP's mean charges of an element differed by 0.01 e in the median, and by about 0.3 e at most, in perchlorates, where our DFT code's match a calculation with all the electrons."}, "notes": ["Sites are numbered by element in the order of the structure's list, and are given only where an element's atoms differ by 0.05 e or more.", "A Bader charge is not an oxidation state: in a salt it's usually smaller, and in an alloy it also counts how the atoms share the space.", "Our own script averages the atoms' charges, and gives any maximum of the density on a bond between two like atoms of a non-metal or metalloid to those atoms.", "Electrons between the atoms, as in an electride, count as an atom's unless the density has a maximum there.", "The values leave out spin–orbit coupling."], "values": {"mean_charges_e": {"La": 1.81, "Ta": 2.1, "P": -1.41, "N": -1.7}, "charges_of_unlike_sites_e": {"La1": 1.88, "La2": 1.78}, "mean_basin_volumes_Å3": {"La": 19.2, "Ta": 12.9, "P": 26.8, "N": 13.5}}, "structure": {"cell": {"a": 4.141, "c": 22.26}, "sites": [["La", "2a", 0, 0, 0], ["La", "4e", 0, 0, 0.1653], ["Ta", "4e", 0, 0, 0.413], ["P", "4e", 0, 0, 0.3041], ["N", "8g", 0, 0.5, 0.0767]], "relaxed_in": "r²SCAN", "starting_structure": "a calculated one, made by putting other elements into a structure from the Materials Project or the Crystallography Open Database and relaxing it with the learned potential PET-OMat"}, "ground_state": {"method": "r²SCAN", "program": "our DFT code", "energy_above_hull_meV_per_atom": 50, "magnetic_order": "none"}, "run_times": {"this_property": ["Our DFT code, r²SCAN single point with Bader charges (11 atoms, 576 k-points): 31 s on 4 vCPUs (AMD EPYC)."]}}